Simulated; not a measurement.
{"what": "Modifying a surface, as before an etch: added Cl, on bare Mo(211)", "coverage": "1 Cl atom in the cell, which is 1.0 per nm², or 1/8 for each (1×1) cell of the unreconstructed face", "series": "The coverage changes, through 1, 2, 4, 6, 8, 12 and 16 in the cell.", "method": "Plane-wave PAW DFT in our DFT code, with a smooth cutoff centred on 570 eV, a shifted 3×4 mesh, a dipole correction, and Gaussian smearing of 0.2 eV, extrapolated to zero. Slabs and gases were relaxed in r²SCAN+rVV10. RPBE and rev-vdW-DF2 are single points on the r²SCAN+rVV10 structures and lattice, and of those only rev-vdW-DF2 has dispersion. The cell keeps the untreated lattice, so a modified layer can be strained. Energies have no zero-point, thermal or spin–orbit terms, and none is a barrier. Each slab's energy had a search for lower electronic states, spin-polarised ones included. Each gas is the lowest of a few shapes, in each functional's own lowest spin, which needn't be the measured ground state.", "starting_surface": "Mo₆₄, over 96.8 Å². The slab was cut from the bulk crystal, with 8 atomic layers. The lowest 3 are held at the bulk's places.", "search": "Basin hopping with short anneals, on the learned potentials PET-MAD-XS and PET-MAD-S (1.6), which have no spin, tried 4,497 structures, with the added atoms on the surface, in its bonds and beneath it. The lowest structures with other added elements were also tried here, first on a learned potential. The surface's own atoms could move, but none was added or lost. A structure didn't count if a molecule had come off, if two like added atoms had bonded, if one lay among the held atoms, or if it stood over 6 Å above the starting top. DFT calculated 2 of them and relaxed 1, with PET-MAD-S choosing the optimiser's steps. The lowest in this cell needn't be the real surface's form, nor one that it can reach.", "known_errors": "This kind's check against measurements passed for structures, and missed for energies and levels. In r²SCAN+rVV10, 25 bond lengths of adatoms on metals, Si and Ge were off by a mean 1.3% (0.03 Å), and the commonest site was right in all 30 layers, though for I on Ni(100) the lowest structure was a rebuilt one, and not the measured overlayer. It overbound H, O, Cl and I on metals by a mean 12% of the bond to the free atom (0.41 eV in 14 cases, against a mark of 8%), and by 28% in the four with a halogen. On those 14, rev-vdW-DF2 erred by 12% and RPBE by 5%. They take the lowest calculated coverage, which can be below the measured one. In r²SCAN+rVV10, eight changes of a work function, ionisation energy or electron affinity were off by a mean 38% (0.51 eV, against a mark of 25%), and 11 of 12 measured signs were right. The largest error was 87% (2.6 eV), for O on diamond, where the search found a rebuilt layer that the real surface needn't have. Against nine measured enthalpies of reactions among main-group gases, the bare electronic energies were off by a mean 2% (0.16 eV) in r²SCAN+rVV10, 8% in RPBE, 5% in rev-vdW-DF2 and 2% in HSE06. Against four of tungsten's fluorides, which also lack spin–orbit coupling, r²SCAN+rVV10 overbound by a mean 7% (0.9 eV). Removal energies haven't been checked against measurements, and aren't etch rates. They can jump by several eV between coverages, with how well the hole heals. Of about 1,600 whose remaining atoms another calculation also reached, a fifth were over 10% lower with the rest in its lowest known form. RPBE's removal energies can be far below the others'. In one test each on Si, TiN and HfO₂, relaxing the slabs in RPBE at its own volume raised them by 1, 5 and 19% (up to 0.65 eV), which closed under a fifth of that difference. A second search, twice as hard and from another seed, ended over 0.05 eV a cell above or below the first in 3 of 78 plain overlayers, and in 33 of 76 rebuilt layers. Those 33 differed by a median 3% of the mean reaction energy (0.04 eV), and four by over 10%. On the same structures and one k-point, VASP differed from our DFT code by a mean 0.7% in both 173 reaction energies (0.01 eV) and 100 removal energies (0.03 eV).", "doubts": ["Some of these results are doubtful; see the notes after them."], "lowest_structure_in_r²SCAN+rVV10": "The added atoms lie on the surface, and break none of its back bonds.", "reaction_energies_eV (negative is downhill)": [{"reaction": "1/2 Cl₂(g) → Cl(surface)", "mean_from_the_starting_surface": {"r²SCAN+rVV10": -3.54, "RPBE": -2.96, "rev-vdW-DF2": -3.28}, "methods_on_its_sign": "they agree"}, {"reaction": "Cl(g) → Cl(surface)", "mean_from_the_starting_surface": {"r²SCAN+rVV10": -4.85, "RPBE": -4.26, "rev-vdW-DF2": -4.7}, "methods_on_its_sign": "they agree"}, {"reaction": "HCl(g) → Cl(surface) + 1/2 H₂(g)", "mean_from_the_starting_surface": {"r²SCAN+rVV10": -2.58, "RPBE": -2.06, "rev-vdW-DF2": -2.42}, "methods_on_its_sign": "they agree"}], "taking_off_an_atom": {"about": "The energy to take one atom of the surface into the gas, alone or with ligands from within 5 Å. PET-MAD-S ranked up to 12 unlike atoms that have enough within that reach, mostly with only their own and the nearest others, and DFT relaxed what the easiest of those left behind. That had no further search, so each value is an upper bound on its reaction's energy in this cell. A lone atom was taken from a modified site. Bonds and moves are net changes, since a like atom can drop into the hole. Only these products were tried.", "from_this_surface": [{"leaves_as": "Mo(g)", "its_unpaired_electrons_in_r²SCAN+rVV10": 6, "energy_eV": {"r²SCAN+rVV10": 7.16, "RPBE": 6.73, "rev-vdW-DF2": 7.8}, "methods_on_the_sign": "they agree", "bonds_cut": {"Mo–Mo": 5, "Mo–Cl": 1}, "net_bonds_gained_by_the_rest": {"Mo–Cl": 1}, "atoms_tried": 2, "largest_move_of_the_rest_Å": 1.32, "doubts": ["Some of these results are doubtful; see the notes after them."], "with_the_rest_in_its_lowest_known_form": {"about": "Another calculation reached a lower structure of the remaining atoms, by taking MoCl₅ off the surface with added Cl (6 in the cell). Getting there from this one may take several hops, which weren't calculated.", "energy_eV": {"r²SCAN+rVV10": 6.97, "RPBE": 6.46, "rev-vdW-DF2": 7.65}, "doubts": ["Some of these results are doubtful; see the notes after them."], "notes_on_the_results": {"doubts": ["It's magnetic in r²SCAN+rVV10 (1.4 μB over all atoms) but hardly or not at all in RPBE, so that may be r²SCAN's known excess of magnetism.", "In r²SCAN+rVV10 the program warned of: unconfirmed state.", "In RPBE the program warned of: unconfirmed state.", "In rev-vdW-DF2 the program warned of: unconfirmed state."]}}, "notes_on_the_results": {"doubts": ["It's magnetic in r²SCAN+rVV10 (1.5 μB over all atoms) but hardly or not at all in RPBE, so that may be r²SCAN's known excess of magnetism.", "In r²SCAN+rVV10 the program warned of: unconfirmed state.", "In RPBE the program warned of: unconfirmed state.", "In rev-vdW-DF2 the program warned of: unconfirmed state."]}}], "from_the_starting_surface": [{"leaves_as": "Mo(g)", "its_unpaired_electrons_in_r²SCAN+rVV10": 6, "energy_eV": {"r²SCAN+rVV10": 7.0, "RPBE": 6.47, "rev-vdW-DF2": 7.65}, "methods_on_the_sign": "they agree", "bonds_cut": {"Mo–Mo": 5}, "atoms_tried": 3, "largest_move_of_the_rest_Å": 0.06, "doubts": ["Some of these results are doubtful; see the notes after them."], "notes_on_the_results": {"doubts": ["It's magnetic in r²SCAN+rVV10 (1.6 μB over all atoms) but hardly or not at all in RPBE, so that may be r²SCAN's known excess of magnetism.", "In r²SCAN+rVV10 the program warned of: unconfirmed state.", "In RPBE the program warned of: unconfirmed state.", "In rev-vdW-DF2 the program warned of: unconfirmed state."]}}]}, "the_modified_layer": {"about": "All in r²SCAN+rVV10, as means over each group. For the surface's own atoms, two numbers are the values before and after the modification. Bonds are judged by distance. A back bond joins two of the starting surface's atoms, other than H and terminal groups, and counts as broken once it's 25% longer or another atom has gone into it. ICOHP (more negative for a stronger covalent bond, and not a bond energy) and the bond order ICOBI come from our DFT code's own, still provisional projection, and compare only between bonds of the same elements. Bader's charges are left out where their basins are in doubt. Löwdin's depend on the projection, and show only trends.", "added_atoms": [{"atoms": "1 Cl, bonded to 2 Mo", "height_over_those_Å": 2.02, "Bader_charge_e": -0.63, "Löwdin_charge_e": -0.31, "Cl–Mo": {"length_Å": 2.46, "ICOHP_eV": -2.75, "ICOBI": 0.4}}], "lowest_and_highest_added_atom_over_the_starting_top_Å": [2.1, 2.1], "mean_distance_to_the_nearest_like_added_atom_Å": {"Cl": 8.89}, "the_surface's_atoms": [{"atoms": "2 Mo, bonded to 1 Cl of the added atoms", "rise_Å": 0.08, "Bader_charge_e": [-0.16, 0.14], "change_of_Löwdin_charge_e": 0.14, "back_bonds_an_atom": {"before": 5.0, "kept": 5.0}, "kept_back_bonds": {"to": "Mo", "length_Å": [2.644, 2.673], "ICOHP_eV": [-2.58, -2.39], "ICOBI": [0.743, 0.682]}}], "broken_back_bonds_in_the_cell": 0, "the_cell's_net_and_summed_absolute_moments_μB": {"before": [0.0, 1.5], "after": [0.25, 1.6], "note": "1.3 of that last sum lies on the held atoms at the slab's back, and not in the modified layer."}}, "levels_eV": {"work_function_before_and_after": {"r²SCAN+rVV10": [4.2, 4.38], "RPBE": [3.93, 4.14], "rev-vdW-DF2": [4.35, 4.53]}, "its_change": {"r²SCAN+rVV10": 0.18, "RPBE": 0.21, "rev-vdW-DF2": 0.18}}, "other_structures": {"others_that_r²SCAN+rVV10_relaxed_to_within_0.01_to_0.2_eV_a_cell": 0}, "structure": {"about": "Relaxed in r²SCAN+rVV10, in Cartesian Å, and without its 32 deepest atoms.", "cell": [[10.891, 0.0, 0.0], [0.0, 8.893, 0.0], [0.0, 0.0, 28.0]], "added": ["Cl 2.26 4.44 12.88"], "others": ["Mo 0.85 4.45 10.87", "Mo 3.66 4.45 10.84", "Mo 6.32 4.45 10.79", "Mo 9.10 4.45 10.79", "Mo 3.59 0.00 10.78", "Mo 6.32 0.00 10.78", "Mo 9.05 0.00 10.77", "Mo 0.89 0.00 10.76", "Mo 4.52 6.66 9.71", "Mo 4.52 2.23 9.71", "Mo 7.24 6.66 9.71", "Mo 7.24 2.23 9.71", "Mo 9.98 6.66 9.70", "Mo 9.98 2.24 9.70", "Mo 1.79 6.65 9.69", "Mo 1.79 2.24 9.69", "Mo 2.77 4.45 8.43", "Mo 8.23 0.00 8.41", "Mo 5.51 4.45 8.41", "Mo 0.06 0.00 8.41", "Mo 8.23 4.45 8.41", "Mo 5.51 0.00 8.41", "Mo 2.79 0.00 8.41", "Mo 0.03 4.45 8.37", "Mo 0.93 6.67 7.16", "Mo 0.93 2.23 7.16", "Mo 3.66 2.23 7.16", "Mo 3.66 6.66 7.16", "Mo 6.38 2.22 7.15", "Mo 6.38 6.67 7.15", "Mo 9.10 2.22 7.15", "Mo 9.10 6.68 7.15"]}, "notes_on_the_results": {"doubts": ["It's magnetic in r²SCAN+rVV10 (1.6 μB over all atoms) but hardly or not at all in RPBE, so that may be r²SCAN's known excess of magnetism.", "Of the starting surface: It's magnetic in r²SCAN+rVV10 (1.5 μB over all atoms) but hardly or not at all in RPBE, so that may be r²SCAN's known excess of magnetism."]}, "run_times": ["r²SCAN+rVV10 relaxation of the starting surface in our DFT code, with other functionals' single points (64 atoms): 2,673 s on 32 vCPUs (AMD EPYC).", "r²SCAN+rVV10 relaxations of a gas in our DFT code, with other functionals' single points, 5 runs (1 to 2 atoms): 29 to 924 s each on 8 vCPUs (AMD EPYC).", "relaxations with the treatment undone, on the learned potential PET-MAD-S (1.6): 24 s on 32 vCPUs (AMD EPYC 9755).", "r²SCAN+rVV10 relaxations of the surfaces that products leave behind, in our DFT code, with other functionals' single points, 2 runs (63 to 64 atoms): 2,198 to 4,247 s each on 32 vCPUs (AMD EPYC).", "basin hopping on the learned potentials PET-MAD-XS and PET-MAD-S (1.6), 2 runs (65 atoms): 556 to 593 s each on 16 vCPUs (AMD EPYC, Intel Xeon).", "r²SCAN+rVV10 relaxations of a coverage's candidates in our DFT code, with other functionals' single points (65 atoms): 6,290 s on 32 vCPUs (Intel Xeon).", "relaxations with a learned potential, and not DFT, 2 runs (65 atoms): 1 s each on one shared H100."]}